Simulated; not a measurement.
{"formula": "NiAs2", "space_group": "Pnnm", "property": "shifts of the vibrations at Γ with pressure", "method": {"name": "harmonic modes at Γ, from force constants by perturbation theory in r²SCAN, in cells with 2% less and more volume, with the shape and atoms relaxed", "program": "The DFT code, with our own scripts for the modes and their slopes", "known_error": "In our only test on a metal, Sb, the slope was nearly twice the measured one, while in 14 insulators without moments, half of 62 measured slopes, all under 10 cm⁻¹ per GPa, were met within 0.4."}, "notes": ["A Grüneisen parameter is −d ln ν/d ln V, and a slope is that times the frequency over the bulk modulus, both at zero pressure and 0 K.", "In our tests, two codes' Grüneisen parameters differed by up to 0.15 for lines above 170 cm⁻¹, and mostly by up to 0.4 for those from 90 to 150, and none under 90 was compared. For a line near 90 cm⁻¹ that pressure softens fast, they were −5.9 and −4.4.", "In our tests on 20 non-magnetic metals in r²SCAN, 1.5 times the k-points along each axis changed the highest line's Grüneisen parameter by 3% or less in 18, and by 10 and 14% in the other two.", "The k-points can move a metal's low modes far: in our tests a denser mesh raised one by half in one metal, and made a large imaginary one real in another."], "caution": "Some of these results are doubtful; see the notes after them.", "structure": {"cell": {"a": 4.756, "b": 5.771, "c": 3.554}, "sites": [["Ni", "2a", 0, 0, 0], ["As", "4g", 0.2045, 0.3703, 0]], "relaxed_in": "r²SCAN", "starting_structure": "a measured one from the Crystallography Open Database"}, "values": {"highest_mode_slope_cm-1_per_GPa": 4.5, "highest_mode_gruneisen_parameter": 1.9, "least_gruneisen_parameter_of_modes_from_50_cm-1": 0.5, "modes": [{"frequency_cm-1": 127, "symmetry": "B2u", "allowed_in": "infrared", "gruneisen_parameter": 0.8, "slope_cm-1_per_GPa": 0.8, "kinetic_energy_and_motion": "As 85%"}, {"frequency_cm-1": 129, "symmetry": "Au", "allowed_in": "neither Raman nor infrared", "gruneisen_parameter": 0.5, "slope_cm-1_per_GPa": 0.5, "kinetic_energy_and_motion": "As 71%, Ni 29%"}, {"frequency_cm-1": 140, "symmetry": "B2g", "allowed_in": "Raman", "gruneisen_parameter": 1.6, "slope_cm-1_per_GPa": 1.8, "kinetic_energy_and_motion": "As 100%"}, {"frequency_cm-1": 167, "symmetry": "B3g", "allowed_in": "Raman", "gruneisen_parameter": 1.5, "slope_cm-1_per_GPa": 2.0, "kinetic_energy_and_motion": "As 100%"}, {"frequency_cm-1": 175, "symmetry": "B3u", "allowed_in": "infrared", "gruneisen_parameter": 0.71, "slope_cm-1_per_GPa": 1.0, "kinetic_energy_and_motion": "As 86%"}, {"frequency_cm-1": 199, "symmetry": "Ag", "allowed_in": "Raman", "gruneisen_parameter": 1.7, "slope_cm-1_per_GPa": 2.7, "kinetic_energy_and_motion": "As 100%"}, {"frequency_cm-1": 224, "symmetry": "B1g", "allowed_in": "Raman", "gruneisen_parameter": 1.84, "slope_cm-1_per_GPa": 3.3, "kinetic_energy_and_motion": "As 100%"}, {"frequency_cm-1": 236, "symmetry": "Ag", "allowed_in": "Raman", "gruneisen_parameter": 1.35, "slope_cm-1_per_GPa": 2.5, "kinetic_energy_and_motion": "As 100%; stretches As–As"}, {"frequency_cm-1": 245, "symmetry": "B2u", "allowed_in": "infrared", "gruneisen_parameter": 1.66, "slope_cm-1_per_GPa": 3.3, "kinetic_energy_and_motion": "Ni 91%; stretches Ni–As"}, {"frequency_cm-1": 246, "symmetry": "B3u", "allowed_in": "infrared", "gruneisen_parameter": 1.72, "slope_cm-1_per_GPa": 3.4, "kinetic_energy_and_motion": "Ni 90%; stretches Ni–As"}, {"frequency_cm-1": 247, "symmetry": "B1g", "allowed_in": "Raman", "gruneisen_parameter": 1.45, "slope_cm-1_per_GPa": 2.9, "kinetic_energy_and_motion": "As 100%; stretches As–As"}, {"frequency_cm-1": 250, "symmetry": "Au", "allowed_in": "neither Raman nor infrared", "gruneisen_parameter": 2.26, "slope_cm-1_per_GPa": 4.5, "kinetic_energy_and_motion": "Ni 71%, As 29%; stretches Ni–As"}, {"frequency_cm-1": 274, "symmetry": "B1u", "allowed_in": "infrared", "gruneisen_parameter": 1.74, "slope_cm-1_per_GPa": 3.8, "kinetic_energy_and_motion": "Ni 72%, As 28%; stretches Ni–As"}, {"frequency_cm-1": 281, "symmetry": "B3u", "allowed_in": "infrared", "gruneisen_parameter": 2.09, "slope_cm-1_per_GPa": 4.7, "kinetic_energy_and_motion": "Ni 68%, As 32%; stretches Ni–As"}, {"frequency_cm-1": 293, "symmetry": "B2u", "allowed_in": "infrared", "gruneisen_parameter": 1.9, "slope_cm-1_per_GPa": 4.5, "kinetic_energy_and_motion": "Ni 66%, As 34%; stretches Ni–As"}], "bulk_modulus_GPa": 124, "percent_change_of_axes_for_1_percent_of_volume": {"a": 0.34, "b": 0.3, "c": 0.36}}, "ground_state": {"method": "r²SCAN", "program": "dft", "energy_above_hull_meV_per_atom": 0, "magnetic_order": "none"}, "notes_on_the_results": {"notes": ["If it's really a metal, free electrons largely hide the infrared lines.", "A separate calculation of its harmonic spectrum, by frozen waves, found no imaginary mode at its own wavevectors."]}, "run_times": {"this_property": ["r²SCAN relaxation in a fixed cell, 8 runs (6 atoms, 840 k-points): from 7 s (1 step) to 12 s (3 steps) on 16 vCPUs (AMD EPYC), summing to 75 s.", "r²SCAN DFPT Γ-point phonons with their ground state, 3 runs (6 atoms, 840 k-points): 7.7 to 9.0 min each on 16 vCPUs (AMD EPYC), summing to 25 min.", "Together these used 6.9 vCPU-hours."]}}